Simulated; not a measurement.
{"formula": "Cs2CeSe2I2", "space_group": "I4/mmm", "property": "spin–orbit splittings at the band edges", "method": {"name": "r²SCAN with spin–orbit coupling", "program": "dft", "known_error": "In our tests on 11 semiconductors with no atom heavier than tellurium, r²SCAN's split-off energies were typically 5% under the measured ones (in Carrier and Wei, arXiv:cond-mat/0403409), while its gaps are usually too narrow, and its spin splittings have had only one test against measurement (Sakano et al., arXiv:1205.3005)."}, "notes": ["The bands, and so the gap, were made self-consistent with spin–orbit coupling, with no atom moved.", "The crystal has an inversion, which with time reversal keeps every level twofold, so no band's spins are split.", "Coordinates of k are in the reciprocal axes of the conventional cell.", "The remaining notes are on the crystal's structure and ground state.", "r²SCAN leaves the 4f electron of trivalent Ce at the Fermi level, which can make an insulator a metal. A partly filled 4f shell has several states in r²SCAN, and a calculation can end in one that is up to 0.1 eV per atom above the lowest.", "The ground state's two gaps alone don't show whether spin–orbit coupling has inverted the bands.", "With spin–orbit coupling a gap in r²SCAN+rVV10 is usually too narrow, unless the bands are inverted, so it needn't be nearer the real one than the gap without."], "caution": "Some of these results are doubtful; see the notes after them.", "structure": {"cell": {"a": 5.563, "c": 19.047}, "sites": [["Cs", "4e", 0, 0, 0.3677], ["Ce", "2a", 0, 0, 0], ["Se", "4c", 0, 0.5, 0], ["I", "4e", 0, 0, 0.1654]], "relaxed_in": "r²SCAN+rVV10", "starting_structure": "a calculated one from the Alexandria database"}, "values": {"r²SCAN_gap_without_the_coupling_eV": 0.34, "r²SCAN_gap_with_the_coupling_eV": 0.23, "valence_top_at": "zone-boundary point k = (0.5, 0.5, 0)", "conduction_bottom_at": "zone-boundary point k = (0.5, 0.5, 0)", "valence_spin_splitting_meV": 0, "valence_spin_splitting_coefficient_α_eV_Å": 0, "conduction_spin_splitting_meV": 0, "conduction_spin_splitting_coefficient_α_eV_Å": 0}, "ground_state": {"method": "r²SCAN+rVV10", "program": "dft", "energy_above_hull_meV_per_atom": 106, "magnetic_order": "none"}, "notes_on_the_results": {"notes": ["In so narrow a gap the coupling may have inverted the bands, which this calculation doesn't check.", "Without the coupling, neither edge is a threefold level that lies clear of the other bands, so no split-off energy is given.", "The remaining notes are on the crystal's structure and ground state.", "In r²SCAN+rVV10, a gap as narrow as this crystal's is often half the real one, or less.", "Its Ce comes out tetravalent, with no moment, which is doubtful in a compound without N, O, F or Cl: in our tests Ce was trivalent in all 30 such compounds that had a gap and a measured structure, though most of their formulas ask for that. So the real crystal, if it exists, may have moments on Ce, and then a narrower gap or none, whatever the method's usual error."]}, "run_times": {"this_property": ["r²SCAN single point, 2 runs (7 atoms): 9 s (32 k-points) and 14 s (147 k-points) on 4 vCPUs (Intel Xeon).", "r²SCAN single point with band energies, 2 runs (7 atoms, 72 k-points): 15 s (bands at 17 k-points) and 26 s (bands at 59 k-points) on 4 vCPUs (Intel Xeon).", "r²SCAN+SOC single point with band energies (7 atoms, 75 k-points, with a search for the band edges over many further k-points): 16 s on 16 vCPUs (Intel Xeon).", "Together these used 8.5 vCPU-minutes."]}}